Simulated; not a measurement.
{"formula": "MnFe4Si3", "space_group": "Amm2", "property": "surface energy and work function", "of": {"face": "(1 0 0)", "terminations": ["Mn2FeSi3, with 2 Fe at 1.16 Å beneath it as cut", "2 Fe, with Fe3Si3 at 1.17 Å beneath it as cut"]}, "method": {"name": "r²SCAN on a slab", "program": "dft", "known_error": "In our r²SCAN tests on four faces of Fe and Ni, work functions were 0.25 to 1.0 eV too low, and Fe's mean surface energy matched measurement; other magnets' are untested."}, "notes": ["The slab was started in the crystal's magnetic order, and no other was tried at the face.", "The surface stress is rough: in our test on one face of a metal, it went from 0.8 to 1.9 N/m with the mesh and the thickness.", "The moments are sizes, for each element's outermost atoms, however deep those lie. Each is within a sphere whose radius is about 0.4 of its atom's shortest bond, so a change in that bond at the face changes the value by that alone.", "The cut breaks 25.1 Fe–Si (2.36 to 2.59 Å), 20.1 Mn–Fe (2.83 to 2.95 Å), 15.0 Fe–Fe (2.32 to 2.88 Å) and 5.0 Mn–Si (2.58 Å) bonds per nm², for the two new faces together.", "The slab's two sides differ, so its energy and stress are their means, and any pair of numbers is in the order of the terminations.", "The slab is bare and stoichiometric. A learned potential (PET-OMat) chose its cut and starting positions, from which r²SCAN relaxed it, with its middle held. A reconstruction may have been missed, and no other thickness was tried.", "The remaining notes are on the crystal's structure and ground state.", "r²SCAN puts the magnetic metals Cr, Fe and Co too low in energy beside many of their compounds, so one that has been made can seem unstable, most of all where that element is among its competing phases.", "r²SCAN can give a metal moments that are too large, or that the real one lacks, and can choose the wrong order."], "caution": "The crystal's structure or ground state is in some doubt; see the notes after the results.", "values": {"mean_surface_energy_J_per_m2": 1.83, "work_function_eV": [4.39, 4.01], "mean_tensile_surface_stress_averaged_over_directions_N_per_m": 0.9, "outer_atoms_move_out_from_slab_middle_A": [{"Mn": -0.17, "Fe": -0.36, "Si": -0.05}, {"Fe": 0.05}], "moment_within_spheres_of_topmost_atoms_μB": [{"Mn": 3.28, "Fe": 2.34}, {"Mn": 3.22, "Fe": 2.58}], "their_moment_within_spheres_in_the_crystal_μB": [{"Mn": 3.17, "Fe": 2.19}, {"Mn": 3.17, "Fe": 1.7}]}, "structure": {"cell": {"a": 4.657, "b": 11.615, "c": 6.865}, "sites": [["Mn", "4d", 0, 0.1154, 0], ["Fe", "2a", 0, 0, 0.3624], ["Fe", "2b", 0.5, 0, 0.8618], ["Fe", "4e", 0.5, 0.1156, 0.2343], ["Fe", "8f", 0.2491, 0.17, 0.6163], ["Si", "2a", 0, 0, 0.7073], ["Si", "2b", 0.5, 0, 0.5133], ["Si", "4d", 0, 0.198, 0.3204], ["Si", "4e", 0.5, 0.1977, 0.9156]], "relaxed_in": "r²SCAN", "starting_structure": "a calculated one from the Materials Project", "slab": {"atoms": 48, "thickness_A": 14.0, "surface_cell": {"a": 6.75, "b": 6.75, "gamma": 118.8}}}, "ground_state": {"method": "r²SCAN", "program": "dft", "energy_above_hull_meV_per_atom": 12, "magnetic_order": "ferromagnetic", "kind_of_order_is_decided_in_this_method": false}, "notes_on_the_results": {"notes": ["Another cut of this face gives 1.84 J/m², as the mean of its two sides.", "The remaining notes are on the crystal's structure and ground state.", "The magnetic order is undecided, since the lowest states are too close to rank with confidence."]}, "run_times": {"this_property": ["The learned potential PET-OMat, first guess at the structure, which DFT may not use (16 atoms): 11 s on 4 vCPUs (AMD EPYC).", "The learned potential PET-OMat, screening and relaxations of candidate slabs, 3 runs (at most 96 atoms): from 57 s (1 face) to 3.9 min (14 faces) on 16 vCPUs (AMD EPYC), summing to 6.2 min.", "r²SCAN relaxation in a fixed cell, 4 runs (spin-polarised, cell with vacuum): from 19 min (32 atoms, 48 k-points, 8 steps) to 85 min (48 atoms, 36 k-points, 10 steps) on 16 vCPUs (AMD EPYC), summing to 3.1 h.", "r²SCAN single point, 7 runs (spin-polarised): from 3.4 min (16 atoms, 1,134 k-points) to 18 min (48 atoms, 81 k-points, cell with vacuum) on 16 vCPUs, summing to 63 min.", "Together these used 69 vCPU-hours.", "These runs were for 4 cuts of its faces together."]}}